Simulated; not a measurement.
{"formula": "FeSb2S4", "space_group": "Pnma", "property": "sound speeds, the Debye temperature, and rough estimates of the thermal conductivity", "method": {"name": "Christoffel's equation for sound, starting from the crystal as relaxed in optB86b-vdW", "program": "VASP 6.6.1", "run_in": "optB86b-vdW", "by_quantity": ["Debye temperature, longitudinal speed of sound, transverse speed of sound: optB86b-vdW, from the elastic constants"], "in_general": "The elastic constants, from strained cells in the ground state's own method, give the speeds and the Debye temperature. Cahill's model gives the conductivity of a glass, and Slack's formula a rough one for the crystal, with no scattering calculated and the anharmonicity guessed from Poisson's ratio. In our test on 51 measured crystals, with r²SCAN's elastic constants, Slack's was typically off by a factor of 2.6, either way. The ground state's own program gives the stresses. Our own scripts fit the elastic constants to them, and apply the published formulas."}, "values": {"longitudinal_sound_speed_of_a_polycrystal_in_km/s": 4.35, "shear_sound_speed_of_a_polycrystal_in_km/s": 2.45, "Debye_mean_of_the_sound_speeds_in_km/s": 2.7, "highest_sound_speed_in_any_direction_in_km/s": 5.22, "lowest_sound_speed_in_any_direction_in_km/s": 2.09, "acoustic_impedance_of_a_polycrystal_in_MRayl": 22.5, "Debye_temperature_from_the_elastic_constants_in_K": 298, "least_lattice_thermal_conductivity_at_300_K_by_Cahill's_model_in_W/(m_K)": 0.66, "lattice_thermal_conductivity_at_300_K_by_Slack's_formula_in_W/(m_K)": 2.0}, "structure": {"cell": {"a": 11.179, "b": 3.626, "c": 13.565}, "sites": [["Fe", "4c", 0.1685, 0.25, 0.1587], ["Sb", "4c", 0.0322, 0.25, 0.6096], ["Sb", "4c", 0.3511, 0.25, 0.418], ["S", "4c", 0.0959, 0.25, 0.3096], ["S", "4c", 0.2158, 0.25, 0.7166], ["S", "4c", 0.268, 0.25, 0.0133], ["S", "4c", 0.4394, 0.25, 0.5975]], "relaxed_in": "optB86b-vdW", "starting_structure": "a measured one from the Crystallography Open Database"}, "notes_on_the_results": {"notes": ["Sound, from the elastic constants by VASP's optB86b-vdW: in a polycrystal 4.35 km/s lengthwise and 2.45 in shear, from a bulk modulus of 56.6 GPa, a shear modulus of 31.0 GPa and a density of 5.17 g/cm³. Its acoustic impedance is 22.5 MRayl.", "The three waves' speeds in km/s are 4.00, 2.64 and 2.27 along a; 5.22, 2.67 and 2.64 along b; 3.80, 2.67 and 2.27 along c. Over all directions they range from 2.09 to 5.22.", "Debye temperature: 298 K, from a mean speed of 2.70 km/s, which is over the single crystal's directions and weights the slowest waves most.", "Cahill's model gives 0.66 W/(m K) at 300 K for the conductivity that its lattice would have as a glass, which is roughly the least that it could have.", "Slack's formula gives 2 W/(m K) at 300 K, for 28 atoms in the primitive cell and a Grüneisen parameter of 1.59, which is only guessed from Poisson's ratio, 0.27. No scattering of phonons was calculated."]}, "run_times": {"this_calculation": ["The learned potential PET-OMat, finite-difference Hessian to precondition DFT's relaxation, 7 runs (28 atoms): 15 to 24 s each on 4 vCPUs (AMD EPYC), summing to 2.5 min.", "VASP, optB86b-vdW relaxation in a fixed cell for the elastic constants, 7 runs (28 atoms, 480 k-points): from 91 min (2 steps) to 6.1 h (7 steps) on 32 vCPUs, summing to 30 h.", "VASP, optB86b-vdW single point for the elastic constants (28 atoms, 480 k-points): 3.3 h on 32 vCPUs (AMD EPYC).", "Together these used 1050 vCPU-hours."]}}